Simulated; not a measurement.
{"formula": "V2RuIr", "space_group": "Immm", "property": "magnetocrystalline anisotropy and orbital moments", "method": {"name": "r²SCAN with spin–orbit coupling, in the projected form, by second variation, summed by tetrahedra, without the spins' canting", "program": "dft", "known_error": "On 20 ferromagnetic metals in our tests, given their measured structures and orders, it had the measured easy direction for 16 and the anisotropy constant within a factor of two for 10, but another order can reverse its sign. r²SCAN has no unique form for spins that can tilt. On 60 random magnets with small cells, in the DFT code but with smearing, older PAW data and coarser k-meshes, the spin–orbit part in its multicollinear form, which we trust less, differed from the projected form's by a median of 21%, and had the other sign for 6."}, "notes": ["With so heavy an element, second variation can be a third off a self-consistent result.", "The anisotropy is for 0 K, and includes the dipolar energy. We haven't tested the orbital moments against measurements.", "The remaining notes are on the crystal's structure and ground state.", "r²SCAN can give a metal moments that are too large, or that the real one lacks, and can choose the wrong order."], "values": {"anisotropy_constant_MJ_per_m3": 0.42, "anisotropy_energy_meV_per_magnetic_atom": 0.072, "easy_axis": "c", "hard_axis": "a", "direction_is_clear_of_the_k_point_error": true, "orbital_moments_μB": {"spins along c": {"V": 0.014, "Ru": -0.003, "Ir": -0.003}, "spins along b": {"V": 0.001, "Ru": 0.005, "Ir": 0.009}}}, "structure": {"cell": {"a": 5.679, "b": 5.789, "c": 6.603}, "sites": [["V", "8n", 0.2479, 0.2851, 0], ["Ru", "4i", 0, 0, 0.2215], ["Ir", "4j", 0.5, 0, 0.2173]], "relaxed_in": "r²SCAN", "starting_structure": "a calculated one from the Alexandria database"}, "ground_state": {"method": "r²SCAN", "program": "dft", "energy_above_hull_meV_per_atom": 0, "magnetic_order": "antiferromagnetic"}, "notes_on_the_results": {"notes": ["In the calculated order, spins are parallel out to 3.30 Å, and opposed in all of the V–V pairs at 3.33 Å and in none at 3.76 Å. The real crystal's pattern can be another.", "Spin–orbit coupling is added to the collinear state by second variation. In r²SCAN the spin moments within atomic spheres are V ±0.72, Ru ±0.06 μB.", "The easiest direction is c. Spins along b cost 0.072 meV per magnetic atom more, and along a, the hardest, 0.202. The barrier between the first two is K = 0.42 MJ/m³, to within about 0.02 from the k-points and how they are summed.", "In meV per magnetic atom, the energy along b less that along c is made of +0.089 from spin–orbit coupling in second variation with smearing, −0.004 from removing the smearing and −0.013 from the dipolar fields between the atoms (without a sample's shape). Half the change in each element's spin–orbit energy is V −0.036, Ru +0.036, Ir +0.079. That splits what two elements cause together equally between them, and would add up to the first part if second order were exact.", "Orbital moments are means over a site's atoms, projected on orthogonalised (Löwdin) atomic orbitals, in second variation, and positive where parallel to the atom's spin.", "The dipolar part is summed over the spin density of the run without spin–orbit coupling. It leaves out each atom's field on itself, taking an atom to be all the points that lie nearest to it.", "In its projected form, r²SCAN sees the spin density only along the direction that is being tested, so a tilt of the spins away from that direction has no exchange field. Symmetry lets the spins cant when they lie along some of these directions. The projected form leaves out the energy of that canting, which can exceed the whole anisotropy, and reverse its sign.", "The finest k-mesh has 1,728 points. The directions' energies are summed on it by tetrahedra, which have no smearing but converge more slowly with the k-mesh. The density, the spin and orbital moments and the elements' shares have a Gaussian smearing of 0.1 eV. The PAW data and the cutoff, of 627 eV, are the defaults of the DFT code."]}, "run_times": {"this_property": ["r²SCAN single point (16 atoms, 216 k-points, spin-polarised): 42 s on 8 vCPUs (Intel Xeon).", "NumPy and SciPy, dipolar sum over the spin density: 8 s on 8 vCPUs (Intel Xeon).", "r²SCAN single point with force-theorem magnetic anisotropy, continued from the converged state (16 atoms, 216 k-points, 1,728-point k-mesh for the non-self-consistent bands, spin-polarised): 15 min on 8 vCPUs (Intel Xeon).", "Together these used 2.1 vCPU-hours."]}}